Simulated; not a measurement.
{"formula": "K2S2O6", "space_group": "P321", "property": "spin–orbit splittings at the band edges", "method": {"name": "r²SCAN with spin–orbit coupling", "program": "dft", "known_error": "In our tests on 11 semiconductors with no atom heavier than tellurium, r²SCAN's split-off energies were typically 5% under the measured ones (in Carrier and Wei, arXiv:cond-mat/0403409), while its gaps are usually too narrow, and its spin splittings have had only one test against measurement (Sakano et al., arXiv:1205.3005)."}, "notes": ["The bands, and so the gap, were made self-consistent with spin–orbit coupling, with no atom moved.", "The remaining notes are on the crystal's structure and ground state.", "The gap in r²SCAN is typically 20 to 30% too narrow, by our tests."], "values": {"r²SCAN_gap_without_the_coupling_eV": 6.0, "r²SCAN_gap_with_the_coupling_eV": 6.0, "valence_top_at": "A", "conduction_bottom_at": "A", "valence_spin_splitting_meV": 0, "valence_spin_splitting_coefficient_α_eV_Å": "under 0.05", "conduction_spin_splitting_meV": 0, "conduction_spin_splitting_coefficient_α_eV_Å": "under 0.05"}, "structure": {"cell": {"a": 9.767, "c": 6.305}, "sites": [["K", "3e", 0.2902, 0, 0], ["K", "3f", 0.616, 0, 0.5], ["S", "2c", 0, 0, 0.3261], ["S", "2d", "1/3", "2/3", 0.2378], ["S", "2d", "1/3", "2/3", 0.8942], ["O", "6g", 0.0257, 0.8702, 0.7345], ["O", "6g", 0.1672, 0.6005, 0.8382], ["O", "6g", 0.2073, 0.5088, 0.2984]], "relaxed_in": "r²SCAN", "starting_structure": "a measured one from the Crystallography Open Database"}, "ground_state": {"method": "r²SCAN", "program": "dft", "energy_above_hull_meV_per_atom": 27, "magnetic_order": "none"}, "notes_on_the_results": {"notes": ["Without the coupling, neither edge is a threefold level that lies clear of the other bands, so no split-off energy is given.", "Spins at the valence edge: the band's two branches lie within 1 meV of each other. Near A they have no splitting that is linear in k, or one with a coefficient under 0.05 eV Å.", "Spins at the conduction edge: the band's two branches lie within 1 meV of each other. Near A they have no splitting that is linear in k, or one with a coefficient under 0.05 eV Å."]}, "run_times": {"this_property": ["r²SCAN+SOC single point with band energies (30 atoms, 36 k-points, with a search for the band edges over many further k-points): 83 s on 16 vCPUs (AMD EPYC)."]}}